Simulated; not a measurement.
{"formula": "Hf3VRu2", "space_group": "P4/mmm", "property": "magnetic ground state among collinear orders", "method": {"name": "r²SCAN", "program": "dft", "known_error": "On metals of V to Ni other than oxides and halides in our tests, it told rightly whether a magnet has a net moment or is an antiferromagnet in 82 of 96, made strong magnets' net moments 14% too large on average, and gave moments to 13 of 22 that have no magnetic order. Its competing phases and elements may have used any of our builds. Put on one zero, their energies agreed within 0.13 meV per atom in nine of ten, but about one magnetic run in fifty ended in another state."}, "notes": ["The moments are spins alone, and a site's is that within a sphere whose radius is about 0.4 of its atom's shortest bond.", "The values with spin–orbit coupling rest on a further run, with no atom moved and the spins started along c. All the others leave it out.", "Plain r²SCAN's moments in the antiferromagnetic metals that we tested were about right where the measured ones are large, but 1 to 2 μB too high where those are about 2 μB or less. Plain r²SCAN also gives moments, small or large, to many metals that have no magnetic order."], "caution": "Some of these results are doubtful; see the notes after them.", "structure": {"cell": {"a": 3.259, "c": 9.858}, "sites": [["Hf", "1a", 0, 0, 0], ["Hf", "2g", 0, 0, 0.3252], ["V", "1d", 0.5, 0.5, 0.5], ["Ru", "2h", 0.5, 0.5, 0.1638]], "relaxed_in": "r²SCAN", "starting_structure": "a calculated one from the Alexandria database"}, "values": {"magnetic_order": "antiferromagnetic", "kind_of_order_is_decided_in_this_method": true, "net_moment_μB_per_formula_unit": 0.0, "site_moments_μB": {"V": [2.38, -2.38], "Ru": [0.04, -0.04]}, "with_spin_orbit": {"sizes_of_spin_moments_μB": {"V": 2.38}}, "without_it_on_the_same_k_points": {"sizes_of_spin_moments_μB": {"V": 2.38}}, "list_of_orders": [{"order": "the ground state's order (spins opposed in all of the V–V pairs at 3.26 Å, none at 4.61 Å and all at 9.80 Å)", "energy_meV_per_magnetic_atom": -247}, {"order": "spins opposed in all of the V–V pairs at 3.26 Å, none at 4.61 Å and half at 9.80 Å", "energy_meV_per_magnetic_atom": -242}, {"order": "spins opposed in all of the V–V pairs at 3.26 Å, none at 4.61 Å and none at 9.80 Å", "energy_meV_per_magnetic_atom": -234}, {"order": "spins opposed in half of the V–V pairs at 3.26 Å, half at 4.61 Å and none at 9.80 Å", "energy_meV_per_magnetic_atom": -114}, {"order": "parallel spins", "energy_meV_per_magnetic_atom": 0}]}, "ground_state": {"method": "r²SCAN", "program": "dft", "energy_above_hull_meV_per_atom": 0}, "notes_on_the_results": {"notes": ["By their coarse meshes of k-points, the list's energies can be several meV off.", "Spins are opposed in all of the V–V pairs at 3.26 Å and in none at 4.61 Å. The spins form alternating (111) layers, 2.2 Å apart.", "This is the lowest state found from nine collinear starts. The list's distances and energies, per V, are from rougher runs with fewer k-points, on the structure relaxed from parallel spins. With the two compared states relaxed and with the full k-points, this state lies 250 meV per V below parallel spins. The list leaves out further states, from −86 up."]}}